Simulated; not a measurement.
{"formula": "CaSc2O4", "space_group": "Cmcm", "property": "lattice thermal conductivity", "of": {"temperature_K": 600}, "method": {"name": "the phonons' Boltzmann equation with three-phonon, four-phonon and isotope scattering, and wave-like tunnelling between branches, on forces from r²SCAN", "program": "The DFT code, phono3py 4.13 and FourPhonon 1.3, with our own scripts for the force constants", "known_error": "In our test of r²SCAN near 300 K on 44 crystals that are bonded in three dimensions, it lay typically 13% above single crystals' measured values and 50% above polycrystals', and one in ten was off by a factor of 2."}, "notes": ["The crystal is taken as perfectly ordered, and any mixing of its elements on one kind of site, as in a solid solution, would usually lower the conductivity, and greatly if their masses differ widely.", "The conductivity is a mean over directions, for the perfect lattice as it is at 0 K, whether or not that survives to this temperature.", "The force constants were fitted to the forces in 100 randomly displaced supercells, with Born charges found by perturbation theory with r²SCAN.", "The strongest bonds set the cubic forces' share, which says little of a loosely held atom.", "The carriers' medians are weighted by the heat that each mode carries, and that of the free path needn't be the product of the other two. These medians follow whichever modes still carry the heat, so more scattering can raise them.", "Branches are counted from the lowest at each wavevector.", "The phonons' mesh has 650 wavevectors, and a listed mode's share of the heat is that of all its equivalent wavevectors together. The modes nearest Γ also stand for the longer waves that the mesh misses, so their shares, and those of the lowest frequencies, depend on the mesh.", "Tunnelling between branches is in the conductivity, and is left out of the shares of the heat and of the medians.", "The grains' walls are taken to scatter every phonon. The values by axis within one grain have the bulk crystal's tunnelling.", "An element's sites are numbered in the order in which the structure lists them.", "Wavevectors q are in the reciprocal axes of the conventional cell.", "The remaining notes are on the crystal's structure and ground state.", "The gap in r²SCAN is typically 20 to 30% too narrow, by our tests."], "values": {"conductivity_W_per_m_K": 5.2, "conductivity_by_axis_W_per_m_K": {"a": 6.3, "b": 5.1, "c": 4.3}, "isotopically_pure_conductivity_W_per_m_K": 5.3, "conductivity_in_100_nm_grains_W_per_m_K": 4.4, "conductivity_by_axis_within_one_100_nm_grain_W_per_m_K": {"a": 5.8, "b": 4.1, "c": 3.4}, "frequency_below_which_heat_is_carried_in_100_nm_grains_cm-1": {"50%": 140, "90%": 332}, "percent_of_heat_by_the_lowest_three_branches_in_100_nm_grains": 43, "lattice_thermal_diffusivity_mm2_per_s": 1.6, "isochoric_heat_capacity_MJ_per_m3_K": 3.28, "heat_carriers": {"median_free_path_nm": 8.5, "median_speed_km_per_s": 4.2, "median_lifetime_ps": 1.9, "percent_of_heat_capacity_that_carries_half_the_heat": 1.4}, "frequency_below_which_heat_is_carried_cm-1": {"50%": 115, "90%": 312}, "percent_of_heat_by_frequency_cm-1": {"0 to 50": 9, "50 to 100": 35, "100 to 150": 17, "150 to 200": 13, "200 to 250": 10, "250 to 300": 5, "300 to 350": 4, "350 to 400": 2, "over 400": 5}, "percent_of_heat_by_branch": {"1": 13, "2": 23, "3": 15, "4": 6, "5": 7, "6": 2, "7 to 42": 33}, "modes_that_carry_the_most_heat": [{"branch": 3, "at": "q = (0, 1/5, 0)", "equivalent_wavevectors": 2, "frequency_cm-1": 57, "speed_km_per_s": 8.7, "lifetime_ps": 17, "percent_of_heat": 3.6}, {"branch": 3, "at": "q = (0, 0, 1/5)", "equivalent_wavevectors": 2, "frequency_cm-1": 52, "speed_km_per_s": 8.1, "lifetime_ps": 18, "percent_of_heat": 3.3}, {"branch": 2, "at": "q = (1/13, 1/5, 1/5)", "equivalent_wavevectors": 8, "frequency_cm-1": 68, "speed_km_per_s": 5.4, "lifetime_ps": 10.0, "percent_of_heat": 2.9}, {"branch": 3, "at": "q = (0, 1/5, 1/5)", "equivalent_wavevectors": 4, "frequency_cm-1": 80, "speed_km_per_s": 8.4, "lifetime_ps": 8.0, "percent_of_heat": 2.9}, {"branch": 2, "at": "q = (0, 1/5, 1/5)", "equivalent_wavevectors": 4, "frequency_cm-1": 40, "speed_km_per_s": 4.2, "lifetime_ps": 25, "percent_of_heat": 2.3}, {"branch": 2, "at": "q = (1/13, 1/5, 0)", "equivalent_wavevectors": 4, "frequency_cm-1": 57, "speed_km_per_s": 5.5, "lifetime_ps": 13, "percent_of_heat": 2.3}, {"branch": 2, "at": "q = (1/13, 0, 1/5)", "equivalent_wavevectors": 4, "frequency_cm-1": 52, "speed_km_per_s": 5.3, "lifetime_ps": 11, "percent_of_heat": 1.8}, {"branch": 2, "at": "q = (1/13, 1/5, 2/5)", "equivalent_wavevectors": 8, "frequency_cm-1": 84, "speed_km_per_s": 5.4, "lifetime_ps": 4.5, "percent_of_heat": 1.1}], "heat_capacity_weighted_anharmonic_linewidth_percent_of_frequency": 3.7, "cubic_forces_at_classical_thermal_displacements_percent_of_harmonic": 20, "four_phonon_percent_of_heat_carrying_phonons_scattering": 13, "tunnelling_percent_of_conductivity": 16}, "structure": {"cell": {"a": 3.111, "b": 10.277, "c": 10.363}, "sites": [["Ca", "4c", 0, 0.1121, 0.25], ["Sc", "8f", 0, 0.3663, 0.0724], ["O", "4a", 0, 0, 0], ["O", "4c", 0, 0.4505, 0.25], ["O", "8f", 0, 0.2657, 0.61]], "relaxed_in": "r²SCAN", "starting_structure": "a calculated one from the Alexandria database"}, "ground_state": {"method": "r²SCAN", "program": "dft", "energy_above_hull_meV_per_atom": 16, "magnetic_order": "none"}, "notes_on_the_results": {"notes": ["The conductivity would be 19% higher without four-phonon scattering, and 1% lower in the relaxation-time approximation.", "Our own correction for the longest sound waves, which phono3py's mesh samples poorly, gives 9% of the conductivity.", "Tunnelling isn't calculated again for the mean values without four-phonon scattering, with one isotope of each element and in grains, but is held at 0.82 W/(m K).", "By the fitted force constants, the lowest optical mode at Γ is 88 cm⁻¹, moving the atoms mostly along a, with 76% of its kinetic energy on Sc and 24% on O (17% on O3); and the lowest mode of the waves that double the cell, at q = (0, 0, 1/2), is 59 cm⁻¹, moving the atoms mostly along a, with 56% of its kinetic energy on Sc, 30% on O (17% on O3) and 15% on Ca.", "A separate calculation of its harmonic spectrum, by frozen waves, found no imaginary mode at its own wavevectors.", "The remaining notes are on the crystal's structure and ground state.", "The crystal lies 16 meV per atom above another structure of this formula, a measured one (COD 1528585) in space group Pnma."]}, "run_times": {"this_property": ["Drawing of randomly displaced supercells: 2 s on 4 vCPUs (Intel Xeon).", "r²SCAN single point, 64 runs: from 16 s (70 atoms, 2 k-points) to 34 s (70 atoms, 4 k-points) on 4 vCPUs (AMD EPYC), summing to 27 min.", "r²SCAN single point, 40 runs: from 9 s (56 atoms, 2×2×2 k-mesh) to 21 s (70 atoms, 2×2×2 k-mesh) on 16 vCPUs (AMD EPYC), summing to 8.8 min.", "r²SCAN DFPT permittivity and Born charges with their ground state (14 atoms, 80 k-points, further k-points of its own for the field's response): 12 s on 16 vCPUs (AMD EPYC).", "phono3py and FourPhonon, phonon Boltzmann transport with three-phonon scattering and randomly sampled four-phonon processes, after a fit of force constants to given forces (14 atoms, 650 three-phonon q-points): 5.2 min on 16 vCPUs (AMD EPYC).", "Together these used 5.6 vCPU-hours."]}}